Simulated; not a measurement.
{"formula": "Sn3O4", "space_group": "P2_1/c", "property": "electric field gradients and quadrupole couplings", "method": {"name": "r²SCAN+rVV10", "program": "dft", "known_error": "In our tests on 74 crystals, 83 quadrupole couplings of various elements lay typically 10% from the measured ones, and within 25% four times in five, though small ones can be far off."}, "notes": ["The gradients are for atoms at rest. Vzz is the tensor's principal value of largest size. A coupling is the size of eQVzz/h, for the isotope's tabulated quadrupole moment Q (Stone, IAEA, INDC(NDS)-0833, 2021). A site's number counts its element's sites in the structure's order.", "Spin–orbit coupling is left out, which can move the gradients at and beside Sn. In our tests it moved some heavy elements' by next to nothing, and Bi's in Bi₂Se₃ by over half.", "The remaining notes are on the crystal's structure and ground state.", "The gap in r²SCAN+rVV10 is typically 20 to 30% too narrow, by our tests."], "values": {"sites": {"Sn1": {"Vzz_1e21_V_per_m2": 6.58, "asymmetry": 0.55}, "Sn2": {"Vzz_1e21_V_per_m2": -27.1, "asymmetry": 0.36}, "O1": {"Vzz_1e21_V_per_m2": -9.03, "asymmetry": 0.22, "Vzz_axis": "at 90° to its shortest bond (to Sn)", "isotope": "17O", "quadrupole_coupling_size_MHz": 5.59, "highest_NQR_line_MHz": 1.66}, "O2": {"Vzz_1e21_V_per_m2": -8.35, "asymmetry": 0.19, "Vzz_axis": "at 89° to its shortest bond (to Sn)", "isotope": "17O", "quadrupole_coupling_size_MHz": 5.17, "highest_NQR_line_MHz": 1.54}}}, "structure": {"cell": {"a": 8.142, "b": 4.843, "c": 5.751, "beta": 94.85}, "sites": [["Sn", "2a", 0, 0, 0], ["Sn", "4e", 0.3263, 0.0018, 0.7091], ["O", "4e", 0.0966, 0.1976, 0.7246], ["O", "4e", 0.2313, 0.6803, 0.5027]], "relaxed_in": "r²SCAN+rVV10", "starting_structure": "a calculated one from the Materials Cloud three-dimensional crystals database, as copied in the data set Massive Atomic Diversity"}, "ground_state": {"method": "r²SCAN+rVV10", "program": "dft", "energy_above_hull_meV_per_atom": 25, "magnetic_order": "none"}, "notes_on_the_results": {"notes": ["By Löwdin's projections, O1's p orbital along the axis of Vzz holds 1.86 electrons, and the two across it 1.61 each on average; O2's p orbital along the axis of Vzz holds 1.85 electrons, and the two across it 1.60 each on average. These counts move charge from anions to cations, so they compare only between sites with like neighbours, and to about 0.03 electron. They can explain a change of tens of percent in a gradient, but no smaller one."]}, "run_times": {"this_property": ["r²SCAN+rVV10 single point with electric field gradients (14 atoms, 160 k-points): 8 s on 16 vCPUs (Intel Xeon).", "r²SCAN+rVV10 single point (14 atoms, 160 k-points): 11 s on 16 vCPUs (AMD EPYC).", "Together these used 5.1 vCPU-minutes."]}}